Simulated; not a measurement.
{"formula": "CuGaO2", "space_group": "Pna2_1", "property": "Seebeck coefficient against doping and temperature", "of": {"carriers": "holes"}, "method": {"name": "Boltzmann equation at a constant relaxation time, on r²SCAN's bands with spin–orbit coupling", "program": "The DFT code and BoltzTraP2 26.3.1", "known_error": "In our tests on 18 doped crystals with gaps under 1 eV in r²SCAN, it missed 76 measured coefficients by 24 μV/K in the median, and nine in ten by under 100."}, "notes": ["BoltzTraP2 interpolated the bands from 131 k-points that symmetry leaves distinct, and misses further points near the edges by about 1 meV.", "The undoped values hang on the gap, and the coefficient above all on the assumption that electrons and holes have the same relaxation time. At 300 K they hold only for a perfect crystal, since a real one's defects can outnumber so few carriers. At 300 K the coefficient can be tens of μV/K off, since the sums count no state over 18 kT from the Fermi level.", "Each mass is that of one parabolic band with as many holes and the same conductivity or Seebeck coefficient. Those are of the holes alone, and count the undoped crystal's own among them.", "The values without an axis are for grains of all orientations side by side.", "While one sign of carrier conducts, the coefficient depends on how the relaxation time changes with energy, and not on its length. The second set of values has scattering in proportion to the density of states, which in doped crystals missed measurements by more, nearly always falling short, and sometimes had the wrong sign.", "Doping only moves the Fermi level in the static crystal's bands, which is crude at 10²¹ per cm³. Phonon drag and polarons are left out, and whether the crystal can be so doped or so heated isn't calculated.", "The remaining notes are on the crystal's structure and ground state.", "r²SCAN binds monovalent Cu in oxides too weakly against divalent Cu and the metal, by about 0.1 eV for each Cu atom in our test against measurement. So it makes Cu₂O unstable against CuO and Cu, though the real one is stable.", "r²SCAN puts Cu's and Ag's filled d levels too high, so such a compound's gap is typically 0.8 to 1.5 eV too narrow, and can close."], "caution": "Some of these results are doubtful; see the notes after them.", "values": {"net_doping_per_cm3": [1e+18, 1e+19, 1e+20, 1e+21], "seebeck_coefficient_microvolt_per_K": {"300 K": [851, 659, 461, 262], "600 K": [-420, -350, 428, 319], "900 K": [-292, -298, -262, 284]}, "seebeck_coefficient_with_scattering_by_density_of_states_microvolt_per_K": {"300 K": [203, 642, 452, 256], "600 K": [-417, -493, -531, 261], "900 K": [-276, -286, -365, -399]}, "seebeck_coefficient_by_axis_microvolt_per_K": {"a": {"300 K": [880, 689, 491, 293], "600 K": [-425, -338, 450, 333], "900 K": [-300, -305, -256, 297]}, "b": {"300 K": [832, 642, 444, 243], "600 K": [-424, -398, 360, 282], "900 K": [-290, -297, -305, 223]}, "c": {"300 K": [859, 666, 467, 270], "600 K": [-408, -262, 486, 346], "900 K": [-290, -292, -189, 324]}}, "conductivity_over_relaxation_time_1e18_per_ohm_m_s": {"300 K": [0.0011, 0.011, 0.11, 1.0], "600 K": [0.14, 0.062, 0.085, 0.78], "900 K": [1.3, 1.2, 0.51, 0.72]}, "conductivity_over_relaxation_time_by_axis_1e18_per_ohm_m_s": {"a": {"300 K": [0.00066, 0.0066, 0.066, 0.65], "600 K": [0.091, 0.042, 0.063, 0.59], "900 K": [0.92, 0.82, 0.36, 0.56]}, "b": {"300 K": [0.0015, 0.015, 0.15, 1.4], "600 K": [0.22, 0.098, 0.098, 0.85], "900 K": [2.0, 1.8, 0.75, 0.71]}, "c": {"300 K": [0.001, 0.01, 0.1, 0.99], "600 K": [0.095, 0.047, 0.094, 0.89], "900 K": [0.96, 0.86, 0.41, 0.88]}}, "undoped_seebeck_coefficient_microvolt_per_K": {"300 K": -813, "600 K": -417, "900 K": -292}, "undoped_seebeck_coefficient_with_scattering_by_density_of_states_microvolt_per_K": {"300 K": -832, "600 K": -407, "900 K": -274}, "undoped_seebeck_coefficient_by_axis_microvolt_per_K": {"a": {"300 K": -819, "600 K": -423, "900 K": -300}, "b": {"300 K": -820, "600 K": -418, "900 K": -289}, "c": {"300 K": -791, "600 K": -410, "900 K": -290}}, "undoped_conductivity_over_relaxation_time_1e18_per_ohm_m_s": {"300 K": 0.00038, "600 K": 0.15, "900 K": 1.3}, "undoped_conductivity_over_relaxation_time_by_axis_1e18_per_ohm_m_s": {"a": {"300 K": 0.00024, "600 K": 0.1, "900 K": 0.93}, "b": {"300 K": 0.00064, "600 K": 0.25, "900 K": 2.0}, "c": {"300 K": 0.00025, "600 K": 0.11, "900 K": 0.98}}, "undoped_carriers_of_each_sign_per_cm3": {"300 K": 1e+16, "600 K": 4e+18, "900 K": 3.4e+19}, "fermi_level_below_the_valence_band_top_eV": {"300 K": [-0.21, -0.15, -0.09, -0.03], "600 K": [-0.38, -0.34, -0.22, -0.1], "900 K": [-0.45, -0.44, -0.36, -0.19]}, "conductivity_mass_in_electron_masses": {"300 K": [27, 27, 27, 28], "600 K": [36, 36, 36, 36], "900 K": [42, 42, 42, 42]}, "seebeck_mass_in_electron_masses": {"300 K": [17, 17, 17, 16], "600 K": [13, 13, 13, 13], "900 K": [11, 11, 11, 11]}, "highest_power_factor_over_relaxation_time_1e10_W_per_m_K2_s": {"300 K": 7.0, "600 K": 7.9, "900 K": 5.8}, "doping_at_that_power_factor_per_cm3": {"300 K": 1e+21, "600 K": 1e+21, "900 K": 1e+21}, "seebeck_coefficient_at_that_power_factor_microvolt_per_K": {"300 K": 262, "600 K": 319, "900 K": 284}, "gap_of_these_bands_eV": 0.53}, "structure": {"cell": {"a": 5.5, "b": 6.618, "c": 5.236}, "sites": [["Cu", "4a", 0.0133, 0.1201, 0], ["Ga", "4a", 0.0799, 0.6229, -0.0384], ["O", "4a", 0.0584, 0.6032, 0.6083], ["O", "4a", 0.1001, 0.1548, 0.5669]], "relaxed_in": "r²SCAN", "starting_structure": "a calculated one from the Materials Project"}, "ground_state": {"method": "r²SCAN", "program": "dft", "energy_above_hull_meV_per_atom": 174, "magnetic_order": "none"}, "notes_on_the_results": {"notes": ["The undoped crystal's own electrons and holes change the coefficient by 10 μV/K or more up to 10²⁰ per cm³ at 600 K and up to 10²¹ at 900 K, and the second set's often at heavier doping and lower temperature too. Those values, of which some even have their sign reversed, hang on the gap, and on giving electrons and holes the same relaxation time. r²SCAN usually makes a gap too narrow. HSE06 gives these bands a gap of 1.53 eV.", "The holes are so heavy that they may hop rather than move in bands, which the calculation assumes.", "The bands have a gap of 0.53 eV, against a gap of 0.55 eV without spin–orbit coupling.", "Within 0.3 eV of their top, the valence bands have maxima at the zone-boundary point k = (0.5, 0.5, 0.5) (one valley, shared by 3 bands of one spin), at the zone-boundary point k = (0.5, 0.5, 0.5) (one valley, with one spin, 0.02 eV lower), at a point near k = (0.5, 0.5, 0.38) (2 valleys, with one spin, 0.07 eV lower), at a point near k = (0.5, 0.5, 0.39) (one valley, with one spin, 0.08 eV lower) and further off at other points. Here k is in the reciprocal axes of the conventional cell. Valleys with a barrier of under 15 meV between them count as one. Where the coupling parts the spins, a valley that is named for a point may lie beside it.", "The highest power factor is sought among the dopings of 10¹⁷ to 10²¹ per cm³ that give the coefficient the carriers' own sign, and leave the Fermi level within 0.5 eV of the gap. At 300, 600 and 900 K it is still rising at one of those limits.", "The remaining notes are on the crystal's structure and ground state.", "The crystal lies 174 meV per atom above another structure of this formula, one from the Materials Project in space group R-3m."]}, "run_times": {"this_property": ["r²SCAN+SOC single point with band energies (16 atoms, 96 k-points, bands at 45 k-points): 42 s on 16 vCPUs (Intel Xeon).", "r²SCAN+SOC single point with band energies (16 atoms, 96 k-points, bands at 80 k-points): 96 s on 4 vCPUs (Intel Xeon 6975P-C).", "r²SCAN+SOC single point with band energies (16 atoms, 96 k-points, bands at 46 k-points): 4 s on one H100 GPU.", "BoltzTraP2, band interpolation and Boltzmann transport (16 atoms, 42 bands, 131 irreducible k-points): 13 s on 4 vCPUs (Intel Xeon).", "BoltzTraP2, band interpolation and search for valleys (16 atoms, 42 bands, 131 irreducible k-points): 4 s on 4 vCPUs (Intel Xeon).", "Together these used 19 vCPU-minutes and 4 s of an H100."]}}